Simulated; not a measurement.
{"formula": "TlCu2Br2Cl", "space_group": "Cmcm", "property": "spin–orbit splittings at the band edges", "method": {"name": "r²SCAN with spin–orbit coupling", "program": "dft", "known_error": "In our tests on 11 semiconductors with no atom heavier than tellurium, r²SCAN's split-off energies were typically 5% under the measured ones (in Carrier and Wei, arXiv:cond-mat/0403409), while its gaps are usually too narrow, and its spin splittings have had only one test against measurement (Sakano et al., arXiv:1205.3005)."}, "notes": ["The bands, and so the gap, were made self-consistent with spin–orbit coupling, with no atom moved.", "The crystal has an inversion, which with time reversal keeps every level twofold, so no band's spins are split.", "Coordinates of k are in the reciprocal axes of the conventional cell.", "The remaining notes are on the crystal's structure and ground state.", "r²SCAN binds monovalent Cu in halides too weakly against divalent Cu and the metal, by 0.3 to 0.5 eV for each Cu atom in our tests against measurement. So it makes the real CuCl, CuBr and CuI unstable, and halides with less Cu too stable.", "r²SCAN+rVV10 puts Cu's and Ag's filled d levels too high, so such a compound's gap is typically 1 to 2 eV too narrow, and can close.", "With spin–orbit coupling a gap in r²SCAN+rVV10 is usually too narrow, so it needn't be nearer the real one than the gap without."], "structure": {"cell": {"a": 9.613, "b": 12.117, "c": 5.141}, "sites": [["Tl", "4c", 0, 0.2052, 0.25], ["Cu", "8e", 0.3309, 0, 0], ["Br", "8g", 0.207, 0.8646, 0.25], ["Cl", "4c", 0, 0.6061, 0.25]], "relaxed_in": "r²SCAN+rVV10", "starting_structure": "a calculated one from the Alexandria database"}, "values": {"r²SCAN_gap_without_the_coupling_eV": 2.11, "r²SCAN_gap_with_the_coupling_eV": 1.9, "valence_top_at": "near k = (0, 0, 0.29)", "conduction_bottom_at": "zone-boundary point k = (0, 1, 0)", "valence_spin_splitting_meV": 0, "valence_spin_splitting_coefficient_α_eV_Å": 0, "conduction_spin_splitting_meV": 0, "conduction_spin_splitting_coefficient_α_eV_Å": 0}, "ground_state": {"method": "r²SCAN+rVV10", "program": "dft", "energy_above_hull_meV_per_atom": 36, "magnetic_order": "none"}, "notes_on_the_results": {"notes": ["Without the coupling, neither edge is a threefold level that lies clear of the other bands, so no split-off energy is given."]}, "run_times": {"this_property": ["r²SCAN single point, 2 runs (12 atoms): 9 s (32 k-points) and 18 s (120 k-points) on 4 vCPUs (Intel Xeon).", "r²SCAN single point with band energies, 2 runs (12 atoms, 32 k-points): 18 s (bands at 10 k-points) and 32 s (bands at 57 k-points) on 4 vCPUs (Intel Xeon).", "r²SCAN+SOC single point with band energies (12 atoms, 32 k-points, with a search for the band edges over many further k-points): 6 s on 16 vCPUs (AMD EPYC).", "Together these used 6.7 vCPU-minutes."]}}